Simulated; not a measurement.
{"formula": "Fe3Ir2Pt", "space_group": "P4/mmm", "property": "relaxed structure and formation energy", "method": {"name": "r²SCAN", "program": "dft", "known_error": "On magnetic metals in our tests, it missed measured formation enthalpies by 0.08 eV per atom and volumes by 2% on average. Its competing phases and elements may have used any of our builds. Put on one zero, their energies agreed within 0.13 meV per atom in nine of ten, but about one magnetic run in fifty ended in another state."}, "notes": ["A learned potential took the relaxation's first steps, and DFT finished it. No distortion of lower symmetry was looked for, except any that an order of spins or orbitals brings, so the crystal may be unstable against one.", "The values with spin–orbit coupling rest on a further run, with no atom moved and the spins started along c. All the others leave it out.", "The hull is built from a list of measured and predicted phases of these elements, in the same method. Most of those were relaxed by a learned potential and then loosely by DFT, which in a few left the potential's cell as it was.", "In our tests the cohesive energies of 22 transition metals missed by 0.4 eV per atom on average, and a compound carries its elements' errors in proportion.", "The states at the Fermi level are averaged over about 0.1 eV.", "A label such as Fe1 counts that element's sites, in the structure's order.", "The formation energy is relative to ferromagnetic bcc Fe, fcc Ir and fcc Pt.", "Our list of phases has no other structure of this formula, so none was compared.", "r²SCAN puts the magnetic metals Cr, Fe and Co too low in energy beside many of their compounds, so one that has been made can seem unstable, most of all where that element is among its competing phases. In our tests, the formation energies of CoSb, Co₂P, Zr₂Co, HfCo₂, FeGe, FeSi and Cr₃Si lay about 0.1 to 0.2 eV per atom above measured ones, but those of Pt's alloys with Cr or Fe (CrPt₃, FePt, FePt₃ and Fe₃Pt) lay about as far below.", "r²SCAN can give a metal moments that are too large, or that the real one lacks, and can choose the wrong order."], "structure": {"cell": {"a": 2.792, "c": 10.407}, "sites": [["Fe", "1a", 0, 0, 0], ["Fe", "2g", 0, 0, 0.3254], ["Ir", "2h", 0.5, 0.5, 0.1652], ["Pt", "1d", 0.5, 0.5, 0.5]], "relaxed_in": "r²SCAN", "before_relaxation": {"source": "a calculated one from the Alexandria database", "space_group": "P4/mmm", "cell": {"a": 2.696, "c": 11.063}, "sites": [["Fe", "1a", 0, 0, 0], ["Fe", "2g", 0, 0, 0.3275], ["Ir", "2h", 0.5, 0.5, 0.1599], ["Pt", "1d", 0.5, 0.5, 0.5]]}}, "values": {"formation_energy_eV_per_atom": -0.256, "energy_above_hull_meV_per_atom": 0, "cohesive_energy_eV_per_atom": 5.91, "band_gap_eV": 0.0, "states_at_fermi_level_per_eV_per_atom": 0.55, "unenhanced_sommerfeld_coefficient_mJ_per_K2_per_mol_of_atoms": 1.29, "density_g_per_cm3": 15.29, "volume_Å3_per_atom": 13.52, "magnetic_order": "antiferromagnetic", "kind_of_order_is_decided_in_this_method": true, "net_moment_μB_per_formula_unit": 0.0, "formation_energy_with_spin_orbit_eV_per_atom": -0.247, "band_gap_with_spin_orbit_eV": 0.0, "states_at_fermi_level_with_spin_orbit_per_eV_per_atom": 0.56, "dimensions_of_bonding": 3, "is_polar": false, "nearest_neighbours_Å": {"Fe–Ir": 2.58, "Fe–Pt": 2.68}, "neighbours": {"Fe1": "8 Ir at 2.62 Å and 4 Fe at 2.79 Å [cuboctahedron]", "Fe2": "4 Ir at 2.58 Å, 4 Pt at 2.68 Å and 4 Fe at 2.79 Å [cuboctahedron]", "Ir": "8 Fe (4 at 2.58 and 4 at 2.62 Å) and 4 Ir at 2.79 Å [cuboctahedron]", "Pt": "8 Fe at 2.68 Å and 4 Pt at 2.79 Å [cuboctahedron]"}, "shortest_distances_of_other_pairs_Å": {"Ir–Pt": 3.48}, "lowest_mixture_of_other_formulas": [{"formula": "FeIr", "space_group": "Pm-3m", "share_of_atoms": 0.667, "formation_energy_eV_per_atom": -0.2, "structure_is_by_analogy": true}, {"formula": "FePt", "space_group": "P4/mmm", "share_of_atoms": 0.333, "formation_energy_eV_per_atom": -0.341, "structure_is_from": "the Materials Project"}], "energy_above_that_mixture_meV_per_atom": -9}, "run_times": {"relaxation_and_ground_state": ["The learned potential PET-OMat, first guess at the structure, which DFT may not use (6 atoms): 8 s on 4 vCPUs (AMD EPYC).", "r²SCAN single point, 17 runs: from 8 s (6 atoms, 144 k-points, spin-polarised) to 36 s (12 atoms, 256 k-points, spin-polarised, light settings) on 4 vCPUs (AMD EPYC), summing to 5.8 min.", "r²SCAN single point (12 atoms, 675 k-points, spin-polarised): 15 s on 16 vCPUs (AMD EPYC).", "r²SCAN relaxation, 5 runs (spin-polarised): from 9 s (6 atoms, 486 k-points, 5 steps) to 24 s (12 atoms, 240 k-points, 6 steps) on 16 vCPUs (AMD EPYC), summing to 76 s.", "r²SCAN single point with band energies (12 atoms, 675 k-points, bands at 157 k-points, spin-polarised): 26 s on 16 vCPUs (AMD EPYC).", "r²SCAN single point with density of states (12 atoms, 144 k-points, 1,152-point k-mesh for the density of states, spin-polarised): 14 s on 16 vCPUs (AMD EPYC).", "r²SCAN+SOC single point with density of states (12 atoms, 144 k-points, 1,152-point k-mesh for the density of states): 40 s on 16 vCPUs (AMD EPYC).", "Together these used 69 vCPU-minutes."]}}